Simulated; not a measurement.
{"formula": "La2LuRhO6", "space_group": "P2_1/c", "property": "spin–orbit splittings at the band edges", "method": {"name": "r²SCAN with spin–orbit coupling", "program": "dft", "known_error": "In our tests on 11 semiconductors with no atom heavier than tellurium, r²SCAN's split-off energies were typically 5% under the measured ones (in Carrier and Wei, arXiv:cond-mat/0403409), while its gaps are usually too narrow, and its spin splittings have had only one test against measurement (Sakano et al., arXiv:1205.3005)."}, "notes": ["The bands, and so the gap, were made self-consistent with spin–orbit coupling, with no atom moved.", "The crystal has an inversion, which with time reversal keeps every level twofold, so no band's spins are split.", "r²SCAN puts lutetium's filled 4f level too high, so it may form the valence top here or mix into it, where a real crystal's doesn't.", "Coordinates of k are in the reciprocal axes of the conventional cell.", "The remaining notes are on the crystal's structure and ground state.", "In our tests on compounds of Rh, Ir, Pd, Pt or Au with oxygen or a halogen, the gap in r²SCAN was typically 30 to 50% narrower than HSE06's, which may itself be too wide."], "values": {"r²SCAN_gap_without_the_coupling_eV": 2.13, "r²SCAN_gap_with_the_coupling_eV": 2.12, "valence_top_at": "zone-boundary point k = (0.5, 0, 0)", "conduction_bottom_at": "Γ", "valence_spin_splitting_meV": 0, "valence_spin_splitting_coefficient_α_eV_Å": 0, "conduction_spin_splitting_meV": 0, "conduction_spin_splitting_coefficient_α_eV_Å": 0}, "structure": {"cell": {"a": 5.683, "b": 5.847, "c": 9.839, "beta": 124.5}, "sites": [["La", "4e", 0.2653, 0.0516, 0.751], ["Lu", "2a", 0, 0, 0], ["Rh", "2d", 0.5, 0, 0.5], ["O", "4e", 0.1564, 0.0334, 0.2579], ["O", "4e", 0.2615, 0.6983, 0.0531], ["O", "4e", 0.3597, 0.2088, 0.0529]], "relaxed_in": "r²SCAN", "starting_structure": "a guess, made by putting other elements into another crystal's structure, and relaxing or resizing it with learned potentials"}, "ground_state": {"method": "r²SCAN", "program": "dft", "energy_above_hull_meV_per_atom": 12, "magnetic_order": "none"}, "notes_on_the_results": {"notes": ["Without the coupling, the valence edge at the zone-boundary point k = (0.5, 0, 0) has three levels within 225 meV. With it, the second pair of levels there lies 168 meV lower than the first, and the third 280 meV lower. The closest fit to one threefold level has a split-off energy of 134 meV. That doesn't count as a value, since without the coupling another level lies only 104 meV beyond them, and may be among those pairs.", "Without the coupling, the conduction edge isn't a threefold level that lies clear of the other bands, so it gets no split-off energy."]}, "run_times": {"this_property": ["r²SCAN+SOC single point with band energies (20 atoms, 36 k-points, with a search for the band edges over many further k-points): 29 s on 16 vCPUs (Intel Xeon)."]}}